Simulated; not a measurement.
{"formula": "CuPuBr6", "space_group": "C2/m", "property": "relaxed structure and formation energy", "method": {"name": "r²SCAN+U+rVV10 (U = 3 eV on Cu)", "program": "dft", "known_error": "On oxides, oxysalts and halides of mono- and divalent Cu in our tests, each left out of the fit of its elements' energies, it missed measured formation enthalpies by 0.02 eV per atom on average."}, "notes": ["A learned potential took the relaxation's first steps, and DFT finished it. No distortion of lower symmetry was looked for, except any that an order of spins or orbitals brings, so the crystal may be unstable against one.", "The values with spin–orbit coupling rest on a further run, with no atom moved and the spins started along c. All the others leave it out. With Pa to Cm we haven't tested the coupling's effect on the formation energy against measurement, and it can differ much between functionals and between programs.", "The hull is built from a list of measured and predicted phases of these elements, in the same method. Most of those were relaxed by a learned potential and then loosely by DFT, which in a few left the potential's cell as it was.", "The energies of the metals with a U, and of O₂, F₂ and Cl₂, each have a shift that is fitted to measured formation enthalpies.", "The density takes Pu's mass number as 244.", "A label such as Br1 counts that element's sites, in the structure's order.", "Our list of phases has no other structure of this formula, so none was compared.", "A partly filled 5f shell has several states in r²SCAN, and a calculation can end in one that is up to 0.1 eV per atom above the lowest, with another gap and another ranking of the magnetic orders.", "The moments on plutonium are the spins alone, without the orbital moment, which opposes the spin and is usually as large or larger. The real moments on plutonium, and their order, may be quite different, or they may vanish. With five 5f electrons plutonium's real moment is about 1 μB at most, and with six it is zero, so a larger spin here doesn't mean a larger real moment.", "Plutonium has no stable isotope, so this crystal is radioactive.", "With spin–orbit coupling a gap in r²SCAN+U+rVV10 is usually too narrow, so it needn't be nearer the real one than the gap without.", "r²SCAN+U+rVV10 can choose the wrong magnetic order, or give one to a crystal that really has none."], "caution": "Some of these results are doubtful; see the notes after them.", "values": {"formation_energy_eV_per_atom": -1.116, "energy_above_hull_meV_per_atom": 43, "band_gap_eV": 0.72, "gap_is_direct": false, "least_direct_gap_eV": 0.76, "density_g_per_cm3": 5.37, "volume_Å3_per_atom": 30.41, "magnetic_order": "ferrimagnetic", "kind_of_order_is_decided_in_this_method": true, "net_moment_μB_per_formula_unit": 3.0, "formation_energy_with_spin_orbit_eV_per_atom": -1.125, "band_gap_with_spin_orbit_eV": 0.54, "dimensions_of_bonding": 2, "is_polar": false, "nearest_neighbours_Å": {"Cu–Br": 2.46, "Pu–Br": 2.68}, "neighbours": {"Cu": "6 Br (4 at 2.46 and 2 at 2.97 Å) [CuBr₆ octahedron, uneven bonds]", "Pu": "6 Br (2 at 2.68 and 4 at 2.80 Å) [PuBr₆ octahedron, angles 79 to 101°]", "Br1": "1 Pu at 2.68 Å and 1 Cu at 2.97 Å", "Br2": "1 Cu at 2.46 Å and 1 Pu at 2.80 Å"}, "shortest_distances_of_other_pairs_Å": {"Cu–Pu": 3.85}, "lowest_mixture_of_other_formulas": [{"formula": "PuBr4", "space_group": "C2/c", "share_of_atoms": 0.625, "formation_energy_eV_per_atom": -1.583, "structure_is_by_analogy": true}, {"formula": "CuBr2", "space_group": "C2/m", "share_of_atoms": 0.375, "formation_energy_eV_per_atom": -0.451, "structure_is_from": "the Materials Project"}], "energy_above_that_mixture_meV_per_atom": 43}, "structure": {"cell": {"a": 6.847, "b": 11.164, "c": 6.84, "beta": 111.47}, "sites": [["Cu", "2a", 0, 0, 0], ["Pu", "2d", 0, 0.5, 0.5], ["Br", "4i", 0.2673, 0, 0.7419], ["Br", "8j", 0.2145, 0.1596, 0.225]], "relaxed_in": "r²SCAN+U+rVV10 (U = 3 eV on Cu)", "before_relaxation": {"source": "a calculated one from the Alexandria database", "space_group": "C2/m", "cell": {"a": 7.149, "b": 12.694, "c": 7.161, "beta": 115.6}, "sites": [["Cu", "2a", 0, 0, 0], ["Pu", "2d", 0, 0.5, 0.5], ["Br", "4i", 0.2802, 0, 0.7212], ["Br", "8j", 0.2216, 0.1438, 0.2236]]}}, "notes_on_the_results": {"notes": ["Through its 6 Br, Cu shares edges with 2 Pu, and corners with 2 Pu. Through its 6 Br, Pu shares edges with 2 Cu, and corners with 2 Cu.", "The strongest bonds, judged by their lengths, form layers, and the shortest contact between those is Br–Br at 3.81 Å.", "The formation energy is relative to Cu's fitted energy, distorted δ-Pu (not its usual form, antiferromagnetic in r²SCAN+rVV10, unlike the real metal) and solid Br₂.", "Occupations of the d shells' natural orbitals, out of 1 for each spin, with U = 3 eV on Cu: Cu, majority 1.00 × 4, 0.99 and minority 1.00 × 3, 0.99, 0.57.", "The electrons with a U may settle in several states, and this is the lowest that a search found in this cell.", "The band gap is indirect, from Γ to a point near k = (0, 0.58, 0.5). Both edges of the gap belong to the majority spin. The least direct gap within one spin lies at a point near k = (0, 0.57, 0.5). r²SCAN puts the filled 5f levels of plutonium too high and the empty ones too low, so the real gap may be much wider than r²SCAN's, as it was by 1.5 to 2 eV in our tests of three dioxides. Here k is in the reciprocal axes of the conventional cell.", "Spin–orbit coupling changes the gap by at most a third, and on average narrows the direct gaps by under a third of the least one, so the bands are taken not to be inverted by it."]}, "run_times": {"relaxation_and_ground_state": ["The learned potential PET-OMat, first guess at the structure, which DFT may not use (8 atoms): 9 s on 4 vCPUs (AMD EPYC).", "r²SCAN+U+rVV10 single point, 6 runs (8 atoms, spin-polarised): from 40 s (3×3×3 k-mesh, light settings) to 2.6 min (36 k-points) on 4 vCPUs (Intel Xeon), summing to 9.4 min.", "r²SCAN+U+rVV10 single point, 20 runs (spin-polarised): from 24 s (8 atoms, 96 k-points, light settings) to 3.0 min (16 atoms, 48 k-points, light settings) on 16 vCPUs (Intel Xeon), summing to 20 min.", "r²SCAN+U+rVV10 search for the lowest filling of the orbitals, 2 runs (8 atoms, spin-polarised, light settings): 44 s (18 k-points) and 45 s (8 k-points) on 4 vCPUs (Intel Xeon).", "r²SCAN+U+rVV10 relaxation, 4 runs (spin-polarised): from 76 s (8 atoms, 84 k-points, 2 steps) to 4.2 min (8 atoms, 4×4×4 k-mesh, 13 steps) on 16 vCPUs (Intel Xeon), summing to 9.1 min.", "r²SCAN+U+rVV10 single point with band energies, 3 runs (8 atoms, spin-polarised): from 28 s (60 k-points, bands at 17 k-points) to 72 s (180 k-points, bands at 152 k-points) on 16 vCPUs (Intel Xeon), summing to 2.7 min.", "r²SCAN+U+rVV10+SOC single point with band energies, 2 runs (8 atoms, 60 k-points): 1.9 min (bands at 17 k-points) and 6.5 min (with a search for the band edges over many further k-points) on 16 vCPUs (Intel Xeon).", "Together these used 11 vCPU-hours."]}}